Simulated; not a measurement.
{"what": "Modifying a surface, as before an etch: added N, on bare Ru(10-10)", "coverage": "16 N atoms in the cell, which is 17.4 per nm², or 2 for each (1×1) cell of the unreconstructed face", "series": "The coverage changes, through 1, 2, 4, 6, 8, 12 and 16 in the cell.", "method": "Plane-wave PAW DFT in our DFT code, with a smooth cutoff centred on 570 eV, a shifted 3×4 mesh, a dipole correction, and Gaussian smearing of 0.2 eV, extrapolated to zero. Slabs and gases were relaxed in r²SCAN+rVV10. RPBE and rev-vdW-DF2 are single points on the r²SCAN+rVV10 structures and lattice, and of those only rev-vdW-DF2 has dispersion. The cell keeps the untreated lattice, so a modified layer can be strained. Energies have no zero-point, thermal or spin–orbit terms, and none is a barrier. Each slab's energy had a search for lower electronic states, spin-polarised ones included. Each gas is the lowest of a few shapes, in each functional's own lowest spin, which needn't be the measured ground state.", "starting_surface": "Ru₆₄, over 91.7 Å². The slab was cut from the bulk crystal, with 8 atomic layers. The lowest 2 are held at the bulk's places.", "search": "Basin hopping with short anneals, on the learned potentials PET-MAD-XS and PET-MAD-S (1.6), which have no spin, tried 20,700 structures, with the added atoms on the surface, in its bonds and beneath it. From the lowest, 200 more were tried on another learned potential. The lowest structures with other added elements were also tried here, first on a learned potential. The surface's own atoms could move, but none was added or lost. A structure didn't count if a molecule had come off, if two like added atoms had bonded, if one lay among the held atoms, or if it stood over 6 Å above the starting top. DFT calculated 11 of them and relaxed 3, with PET-MAD-S choosing the optimiser's steps. 9 others went uncalculated, for want of time. The lowest in this cell needn't be the real surface's form, nor one that it can reach.", "known_errors": "This kind's check against measurements passed for structures, and missed for energies and levels. In r²SCAN+rVV10, 25 bond lengths of adatoms on metals, Si and Ge were off by a mean 1.3% (0.03 Å), and the commonest site was right in all 30 layers, though for I on Ni(100) the lowest structure was a rebuilt one, and not the measured overlayer. It overbound H, O, Cl and I on metals by a mean 12% of the bond to the free atom (0.41 eV in 14 cases, against a mark of 8%), and by 28% in the four with a halogen. On those 14, rev-vdW-DF2 erred by 12% and RPBE by 5%. They take the lowest calculated coverage, which can be below the measured one. In r²SCAN+rVV10, eight changes of a work function, ionisation energy or electron affinity were off by a mean 38% (0.51 eV, against a mark of 25%), and 11 of 12 measured signs were right. The largest error was 87% (2.6 eV), for O on diamond, where the search found a rebuilt layer that the real surface needn't have. Against nine measured enthalpies of reactions among main-group gases, the bare electronic energies were off by a mean 2% (0.16 eV) in r²SCAN+rVV10, 8% in RPBE, 5% in rev-vdW-DF2 and 2% in HSE06. Against four of tungsten's fluorides, which also lack spin–orbit coupling, r²SCAN+rVV10 overbound by a mean 7% (0.9 eV). Removal energies haven't been checked against measurements, and aren't etch rates. They can jump by several eV between coverages, with how well the hole heals. Of about 1,600 whose remaining atoms another calculation also reached, a fifth were over 10% lower with the rest in its lowest known form. RPBE's removal energies can be far below the others'. In one test each on Si, TiN and HfO₂, relaxing the slabs in RPBE at its own volume raised them by 1, 5 and 19% (up to 0.65 eV), which closed under a fifth of that difference. A second search, twice as hard and from another seed, ended over 0.05 eV a cell above or below the first in 3 of 78 plain overlayers, and in 33 of 76 rebuilt layers. Those 33 differed by a median 3% of the mean reaction energy (0.04 eV), and four by over 10%. On the same structures and one k-point, VASP differed from our DFT code by a mean 0.7% in both 173 reaction energies (0.01 eV) and 100 removal energies (0.03 eV). Lower structures can still have been missed. A rebuilt layer's shift of levels depends on the structure that its search ended in, which all the methods share. In 76 such layers a second search moved it by a mean 22% (0.24 eV) in r²SCAN+rVV10, and by up to 2 eV, with a change of sign. It moved 78 plain overlayers' shifts by a mean 4%, and seven of those by 0.05 to 0.5 eV.", "doubts": ["Some of these results are doubtful; see the notes after them."], "lowest_structure_in_r²SCAN+rVV10": "Back bonds broken in the cell: 40. Added atoms that lie beneath a neighbour: 6. Atoms other than H, N, O, S and halogens that lie over 1.2 Å from the starting places that they best match: 8 Ru (up to 2.5 Å; 2 lifted by over 1.5 Å, and at most 1.7). With so many moved, another matching of the atoms could give far fewer broken and new bonds. New bonds among the surface's own atoms: 6 Ru–Ru.", "reaction_energies_eV (negative is downhill)": [{"reaction": "1/2 N₂(g) → N(surface)", "mean_from_the_starting_surface": {"r²SCAN+rVV10": -0.18, "RPBE": 0.3, "rev-vdW-DF2": -0.13}, "methods_on_its_sign": "they disagree, though the two with dispersion agree", "mean_from_12_to_16_in_the_cell": {"r²SCAN+rVV10": 0.34, "RPBE": 0.77, "rev-vdW-DF2": 0.43}}, {"reaction": "N(g) → N(surface)", "mean_from_the_starting_surface": {"r²SCAN+rVV10": -4.97, "RPBE": -4.76, "rev-vdW-DF2": -5.29}, "methods_on_its_sign": "they agree"}, {"reaction": "NH₃(g) → N(surface) + 3/2 H₂(g)", "mean_from_the_starting_surface": {"r²SCAN+rVV10": 0.81, "RPBE": 1.1, "rev-vdW-DF2": 0.71}, "methods_on_its_sign": "they agree"}], "taking_off_an_atom": {"about": "The energy to take one atom of the surface into the gas, alone or with ligands from within 5 Å. PET-MAD-S ranked up to 12 unlike atoms that have enough within that reach, mostly with only their own and the nearest others, and DFT relaxed what the easiest of those left behind. That had no further search, so each value is an upper bound on its reaction's energy in this cell. A lone atom was taken from a modified site. Bonds and moves are net changes, since a like atom can drop into the hole. Only these products were tried.", "from_this_surface": [{"leaves_as": "Ru(g)", "its_unpaired_electrons_in_r²SCAN+rVV10": 4, "energy_eV": {"r²SCAN+rVV10": 7.52, "RPBE": 6.81, "rev-vdW-DF2": 8.05}, "methods_on_the_sign": "they agree", "bonds_cut": {"Ru–Ru": 4, "Ru–N": 3}, "net_bonds_gained_by_the_rest": {"Ru–N": 2}, "atoms_tried": 8, "largest_move_of_the_rest_Å": 0.96, "doubts": ["Some of these results are doubtful; see the notes after them."], "notes_on_the_results": {"doubts": ["It's magnetic in r²SCAN+rVV10 (6.4 μB over all atoms) but hardly or not at all in RPBE, so that may be r²SCAN's known excess of magnetism."]}}], "from_the_starting_surface": [{"leaves_as": "Ru(g)", "its_unpaired_electrons_in_r²SCAN+rVV10": 4, "energy_eV": {"r²SCAN+rVV10": 7.91, "RPBE": 6.92, "rev-vdW-DF2": 8.22}, "methods_on_the_sign": "they agree", "bonds_cut": {"Ru–Ru": 8}, "atoms_tried": 3, "largest_move_of_the_rest_Å": 0.07, "doubts": ["Some of these results are doubtful; see the notes after them."], "notes_on_the_results": {"doubts": ["It's magnetic in r²SCAN+rVV10 (13.0 μB over all atoms) but hardly or not at all in RPBE, so that may be r²SCAN's known excess of magnetism.", "In r²SCAN+rVV10 the program warned of: unconfirmed state.", "In RPBE the program warned of: unconfirmed state.", "In rev-vdW-DF2 the program warned of: unconfirmed state."]}}]}, "the_modified_layer": {"about": "All in r²SCAN+rVV10, as means over each group. For the surface's own atoms, two numbers are the values before and after the modification. Bonds are judged by distance. A back bond joins two of the starting surface's atoms, other than H and terminal groups, and counts as broken once it's 25% longer or another atom has gone into it. ICOHP (more negative for a stronger covalent bond, and not a bond energy) and the bond order ICOBI come from our DFT code's own, still provisional projection, and compare only between bonds of the same elements. Bader's charges are left out where their basins are in doubt. Löwdin's depend on the projection, and show only trends.", "added_atoms": [{"atoms": "10 N, bonded to 3 Ru", "height_over_those_Å": 0.61, "Bader_charge_e": -0.9, "Löwdin_charge_e": -0.6, "N–Ru": {"length_Å": 1.914, "range_Å": [1.85, 2.0], "ICOHP_eV": -5.25, "ICOBI": 0.78}}, {"atoms": "4 N, bonded to 4 Ru, with at least one of those over 0.6 Å above it", "height_over_those_Å": 0.24, "Bader_charge_e": -0.97, "Löwdin_charge_e": -0.63, "N–Ru": {"length_Å": 1.971, "range_Å": [1.88, 2.01], "ICOHP_eV": -4.3, "ICOBI": 0.61}}, {"atoms": "2 N, bonded to 5 Ru, with at least one of those over 0.6 Å above it", "height_over_those_Å": 0.26, "Bader_charge_e": -1.0, "Löwdin_charge_e": -0.67, "N–Ru": {"length_Å": 2.05, "range_Å": [1.93, 2.13], "ICOHP_eV": -3.47, "ICOBI": 0.49}}], "lowest_and_highest_added_atom_over_the_starting_top_Å": [-1.34, 2.29], "mean_distance_to_the_nearest_like_added_atom_Å": {"N": 2.81}, "the_surface's_atoms": [{"atoms": "8 Ru, bonded to 1 N of the added atoms", "rise_Å": 0.02, "Bader_charge_e": [0.0, 0.21], "change_of_Löwdin_charge_e": 0.14, "back_bonds_an_atom": {"before": 11.0, "kept": 10.0, "broken": 1.0, "new": {"Ru": 0.2}}, "kept_back_bonds": {"to": "Ru", "length_Å": [2.654, 2.713], "ICOHP_eV": [-1.5, -1.34], "ICOBI": [0.313, 0.286]}}, {"atoms": "4 Ru, bonded to 2 N of the added atoms", "rise_Å": -0.09, "Bader_charge_e": [0.05, 0.4], "change_of_Löwdin_charge_e": 0.24, "back_bonds_an_atom": {"before": 12.0, "kept": 9.0, "broken": 3.0}, "kept_back_bonds": {"to": "Ru", "length_Å": [2.668, 2.659], "ICOHP_eV": [-1.43, -1.38], "ICOBI": [0.279, 0.287]}}, {"atoms": "6 Ru, bonded to 3 N of the added atoms", "rise_Å": 0.97, "Bader_charge_e": [-0.04, 0.8], "change_of_Löwdin_charge_e": 0.53, "size_of_the_Hirshfeld_moment_μB": [0.5, 0], "back_bonds_an_atom": {"before": 8.7, "kept": 5.0, "broken": 3.7, "new": {"Ru": 1.0}}, "kept_back_bonds": {"to": "Ru", "length_Å": [2.632, 2.854], "ICOHP_eV": [-1.65, -0.91], "ICOBI": [0.373, 0.226]}}, {"atoms": "2 lifted Ru, bonded to 3 N of the added atoms", "rise_Å": 1.67, "Bader_charge_e": [-0.04, 0.91], "change_of_Löwdin_charge_e": 0.63, "size_of_the_Hirshfeld_moment_μB": [0.75, 0.01], "back_bonds_an_atom": {"before": 8.0, "kept": 4.0, "broken": 4.0, "new": {"Ru": 1.0}}, "kept_back_bonds": {"to": "Ru", "length_Å": [2.63, 2.85], "ICOHP_eV": [-1.68, -0.83], "ICOBI": [0.385, 0.216]}}, {"atoms": "4 Ru, bonded to 4 N of the added atoms", "rise_Å": 1.05, "Bader_charge_e": [-0.04, 1.22], "change_of_Löwdin_charge_e": 0.83, "size_of_the_Hirshfeld_moment_μB": [0.38, 0], "back_bonds_an_atom": {"before": 9.0, "kept": 3.5, "broken": 5.5, "new": {"Ru": 0.5}}, "kept_back_bonds": {"to": "Ru", "length_Å": [2.646, 3.036], "ICOHP_eV": [-1.63, -0.39], "ICOBI": [0.369, 0.139]}}], "broken_back_bonds_in_the_cell": 40, "the_cell's_net_and_summed_absolute_moments_μB": {"before": [-0.0, 13.8], "after": [0.1, 6.4], "note": "5.9 of that last sum lies on the held atoms at the slab's back, and not in the modified layer."}}, "levels_eV": {"work_function_before_and_after": {"r²SCAN+rVV10": [4.86, 5.4], "RPBE": [4.57, 5.12], "rev-vdW-DF2": [5.01, 5.54]}, "its_change": {"r²SCAN+rVV10": 0.54, "RPBE": 0.55, "rev-vdW-DF2": 0.52}}, "other_structures": {"others_that_r²SCAN+rVV10_relaxed_to_within_0.01_to_0.2_eV_a_cell": 1}, "structure": {"about": "Relaxed in r²SCAN+rVV10, in Cartesian Å, and without its 32 deepest atoms.", "cell": [[10.788, 0.0, 0.0], [0.0, 8.504, 0.0], [0.0, 0.0, 27.0]], "added": ["N 6.41 8.32 11.93", "N 1.02 8.32 11.93", "N 3.62 1.57 11.77", "N 9.01 1.57 11.77", "N 1.17 2.78 11.21", "N 6.57 2.78 11.21", "N 3.61 6.78 10.98", "N 9.01 6.78 10.98", "N 6.03 5.42 10.31", "N 0.63 5.42 10.31", "N 9.20 4.17 9.41", "N 3.81 4.17 9.41", "N 0.00 7.89 8.90", "N 5.40 7.89 8.90", "N 8.03 6.31 8.30", "N 2.63 6.31 8.30"], "others": ["Ru 5.39 1.34 11.31", "Ru 10.78 1.34 11.31", "Ru 8.16 8.47 11.09", "Ru 2.77 8.47 11.09", "Ru 0.10 7.18 10.69", "Ru 5.50 7.18 10.69", "Ru 2.87 2.71 10.31", "Ru 8.26 2.71 10.31", "Ru 2.52 5.57 10.02", "Ru 7.91 5.57 10.02", "Ru 0.29 3.69 9.73", "Ru 5.68 3.69 9.73", "Ru 6.73 0.95 8.95", "Ru 1.33 0.96 8.95", "Ru 4.08 0.91 8.91", "Ru 9.48 0.91 8.91", "Ru 9.39 3.28 7.62", "Ru 4.00 3.28 7.62", "Ru 6.72 3.18 7.43", "Ru 1.33 3.18 7.42", "Ru 4.04 7.39 7.34", "Ru 9.43 7.39 7.34", "Ru 1.35 7.45 7.32", "Ru 6.75 7.45 7.32", "Ru 8.12 1.13 6.68", "Ru 2.73 1.14 6.68", "Ru 10.75 1.13 6.63", "Ru 5.36 1.13 6.63", "Ru 8.06 5.29 6.58", "Ru 2.67 5.29 6.58", "Ru 10.78 5.27 6.56", "Ru 5.38 5.27 6.55"]}, "notes_on_the_results": {"doubts": ["It's magnetic in r²SCAN+rVV10 (6.4 μB over all atoms) but hardly or not at all in RPBE, so that may be r²SCAN's known excess of magnetism.", "Of the starting surface: It's magnetic in r²SCAN+rVV10 (13.8 μB over all atoms) but hardly or not at all in RPBE, so that may be r²SCAN's known excess of magnetism."]}, "run_times": ["r²SCAN+rVV10 relaxation of the starting surface in our DFT code, with other functionals' single points (64 atoms): 5,924 s on 16 vCPUs (AMD EPYC).", "r²SCAN+rVV10 relaxations of a gas in our DFT code, with other functionals' single points, 5 runs (1 to 4 atoms): 29 to 407 s each on 8 vCPUs (AMD EPYC, Intel Xeon).", "relaxations with the treatment undone, on the learned potential PET-MAD-S (1.6): 16 s on 32 vCPUs (AMD EPYC).", "r²SCAN+rVV10 relaxations of the surfaces that products leave behind, in our DFT code, with other functionals' single points, 2 runs (63 to 79 atoms): 2,002 to 2,641 s each on 32 vCPUs (AMD EPYC).", "basin hopping on the learned potentials PET-MAD-XS and PET-MAD-S (1.6), 2 runs (80 atoms): 1,477 to 2,635 s each on 16 vCPUs (AMD EPYC).", "random changes to structures, with no calculation: 9 s on 4 vCPUs (AMD EPYC).", "relaxations with a learned potential, and not DFT, 2 runs (80 atoms): 1 to 26 s each on one shared H100.", "r²SCAN+rVV10 relaxations of a coverage's candidates in our DFT code, with other functionals' single points (80 atoms): 19,639 s on 32 vCPUs (Intel Xeon)."]}